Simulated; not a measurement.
{"series": "recombinative desorption, as the reaction changes (crystal: Ge; face: (001)-2×1; cover of the other sites: H; site: the two atoms of one dimer; strain: strained by −3.0% in its plane)", "what_changes": "the reaction", "about": "These values are gathered from the members' own records, and the series may have further members that aren't given here. A pair of members is compared in the methods that have both. The methods disagree on it if two put it in opposite orders, each by more than any stated margin, and it's otherwise too close to tell if one is within that margin. Signs are counted likewise. A percentage is null where the mean size is within the margin. Agreement between methods doesn't show that they're right.", "quantities": [{"quantity": "the barrier from the lowest earlier minimum on the surface to the saddle, in eV", "methods_and_checks": ["Plane-wave PAW DFT on slabs in the DFT code, with no zero-point terms. A learned potential proposed the structures, r²SCAN+rVV10 converged them, and any other method is a single point on those. This sort of step missed our check against measurements. Against 6 measured barriers to the desorption of H₂ from Si, Ge and diamond, and of HCl and HBr from Ge, with zero-point terms added and the lowest of our mechanisms for each, r²SCAN+rVV10 was off by 0.33 eV on average (15% of their mean size), and too high in 4. On the same structures the error was 0.34 eV (15%) in HSE06-D3(BJ), 0.43 eV (19%) in rev-vdW-DF2, 0.49 eV (21%) in RPBE. Of 8 differences over 0.3 eV between those cases, r²SCAN+rVV10 had the right sign in 8, and was off by 0.63 eV (39%) on average. Most of the references rest on desorption peaks with an assumed prefactor, and are uncertain by about 15%. The largest misses, on diamond, are each for one mechanism. RPBE has no dispersion term, so can put a state that dispersion binds, as it does a large adsorbed molecule, far too high. The methods' agreement is therefore also counted without it. A value “on a cluster” is a hybrid's on the slab, corrected to the named method on a cluster that is cut from it, and so isn't independent of that hybrid's."], "members": [{"member": "Cl* + H* → HCl(g), at the two atoms of one dimer (Ge–Cl and Ge–H)", "r²SCAN+rVV10": 1.79, "HSE06-D3(BJ)": 1.79, "rev-vdW-DF2": 1.48, "RPBE": 1.5, "ωB97M-V on a cluster": 1.98}, {"member": "H* + H* → H₂(g), at the two atoms of one dimer (Ge–H and Ge–H)", "r²SCAN+rVV10": 2.21, "HSE06-D3(BJ)": 2.24, "rev-vdW-DF2": 1.93, "RPBE": 1.99, "ωB97M-V on a cluster": 2.51}], "agreement": {"margin": 0.03, "all methods but RPBE and ωB97M-V on a cluster": {"on_each_member's_sign": {"agree": 2, "disagree": 0}, "on_each_pair's_order": {"agree": 1, "disagree": 0}}, "all methods": {"on_each_member's_sign": {"agree": 2, "disagree": 0}, "on_each_pair's_order": {"agree": 1, "disagree": 0}}, "HSE06-D3(BJ) against r²SCAN+rVV10": {"on_each_member's_sign": {"agree": 2, "disagree": 0}, "on_each_pair's_order": {"agree": 1, "disagree": 0}, "mean_difference": 0.015, "mean_absolute_difference_as_percent_of_the_mean_size": 0.8, "mean_absolute_difference_in_changes_between_members_as_percent_of_their_mean_size": 7.1}, "rev-vdW-DF2 against r²SCAN+rVV10": {"on_each_member's_sign": {"agree": 2, "disagree": 0}, "on_each_pair's_order": {"agree": 1, "disagree": 0}, "mean_difference": -0.295, "mean_absolute_difference_as_percent_of_the_mean_size": 14.8, "mean_absolute_difference_in_changes_between_members_as_percent_of_their_mean_size": 7.1}, "RPBE against r²SCAN+rVV10": {"on_each_member's_sign": {"agree": 2, "disagree": 0}, "on_each_pair's_order": {"agree": 1, "disagree": 0}, "mean_difference": -0.255, "mean_absolute_difference_as_percent_of_the_mean_size": 12.8, "mean_absolute_difference_in_changes_between_members_as_percent_of_their_mean_size": 16.7}, "ωB97M-V on a cluster against r²SCAN+rVV10": {"on_each_member's_sign": {"agree": 2, "disagree": 0}, "on_each_pair's_order": {"agree": 1, "disagree": 0}, "mean_difference": 0.245, "mean_absolute_difference_as_percent_of_the_mean_size": 12.2, "mean_absolute_difference_in_changes_between_members_as_percent_of_their_mean_size": 26.2}}}, {"quantity": "the largest rise on the whole way from the reactants to the products, any desorption included, in eV", "methods_and_checks": ["Plane-wave PAW DFT on slabs in the DFT code, with no zero-point terms. A learned potential proposed the structures, r²SCAN+rVV10 converged them, and any other method is a single point on those. This sort of step missed our check against measurements. Against 6 measured barriers to the desorption of H₂ from Si, Ge and diamond, and of HCl and HBr from Ge, with zero-point terms added and the lowest of our mechanisms for each, r²SCAN+rVV10 was off by 0.33 eV on average (15% of their mean size), and too high in 4. On the same structures the error was 0.34 eV (15%) in HSE06-D3(BJ), 0.43 eV (19%) in rev-vdW-DF2, 0.49 eV (21%) in RPBE. Of 8 differences over 0.3 eV between those cases, r²SCAN+rVV10 had the right sign in 8, and was off by 0.63 eV (39%) on average. Most of the references rest on desorption peaks with an assumed prefactor, and are uncertain by about 15%. The largest misses, on diamond, are each for one mechanism. RPBE has no dispersion term, so can put a state that dispersion binds, as it does a large adsorbed molecule, far too high. The methods' agreement is therefore also counted without it. A value “on a cluster” is a hybrid's on the slab, corrected to the named method on a cluster that is cut from it, and so isn't independent of that hybrid's."], "members": [{"member": "Cl* + H* → HCl(g), at the two atoms of one dimer (Ge–Cl and Ge–H)", "r²SCAN+rVV10": 2.09, "HSE06-D3(BJ)": 2.07, "rev-vdW-DF2": 1.67, "RPBE": 1.5, "ωB97M-V on a cluster": 2.13}, {"member": "H* + H* → H₂(g), at the two atoms of one dimer (Ge–H and Ge–H)", "r²SCAN+rVV10": 2.21, "HSE06-D3(BJ)": 2.24, "rev-vdW-DF2": 1.93, "RPBE": 1.99, "ωB97M-V on a cluster": 2.51}], "agreement": {"margin": 0.03, "all methods but RPBE and ωB97M-V on a cluster": {"on_each_member's_sign": {"agree": 2, "disagree": 0}, "on_each_pair's_order": {"agree": 1, "disagree": 0}}, "all methods": {"on_each_member's_sign": {"agree": 2, "disagree": 0}, "on_each_pair's_order": {"agree": 1, "disagree": 0}}, "HSE06-D3(BJ) against r²SCAN+rVV10": {"on_each_member's_sign": {"agree": 2, "disagree": 0}, "on_each_pair's_order": {"agree": 1, "disagree": 0}, "mean_difference": 0.005, "mean_absolute_difference_as_percent_of_the_mean_size": 1.2, "mean_absolute_difference_in_changes_between_members_as_percent_of_their_mean_size": 41.7}, "rev-vdW-DF2 against r²SCAN+rVV10": {"on_each_member's_sign": {"agree": 2, "disagree": 0}, "on_each_pair's_order": {"agree": 1, "disagree": 0}, "mean_difference": -0.35, "mean_absolute_difference_as_percent_of_the_mean_size": 16.3, "mean_absolute_difference_in_changes_between_members_as_percent_of_their_mean_size": 116.7}, "RPBE against r²SCAN+rVV10": {"on_each_member's_sign": {"agree": 2, "disagree": 0}, "on_each_pair's_order": {"agree": 1, "disagree": 0}, "mean_difference": -0.405, "mean_absolute_difference_as_percent_of_the_mean_size": 18.8, "mean_absolute_difference_in_changes_between_members_as_percent_of_their_mean_size": 308.3}, "ωB97M-V on a cluster against r²SCAN+rVV10": {"on_each_member's_sign": {"agree": 2, "disagree": 0}, "on_each_pair's_order": {"agree": 1, "disagree": 0}, "mean_difference": 0.17, "mean_absolute_difference_as_percent_of_the_mean_size": 7.9, "mean_absolute_difference_in_changes_between_members_as_percent_of_their_mean_size": 216.7}}}, {"quantity": "the reaction energy, in eV", "methods_and_checks": ["Plane-wave PAW DFT on slabs in the DFT code, with no zero-point terms. A learned potential proposed the structures, r²SCAN+rVV10 converged them, and any other method is a single point on those. This sort of step missed our check against measurements. Against 6 measured barriers to the desorption of H₂ from Si, Ge and diamond, and of HCl and HBr from Ge, with zero-point terms added and the lowest of our mechanisms for each, r²SCAN+rVV10 was off by 0.33 eV on average (15% of their mean size), and too high in 4. On the same structures the error was 0.34 eV (15%) in HSE06-D3(BJ), 0.43 eV (19%) in rev-vdW-DF2, 0.49 eV (21%) in RPBE. Of 8 differences over 0.3 eV between those cases, r²SCAN+rVV10 had the right sign in 8, and was off by 0.63 eV (39%) on average. Most of the references rest on desorption peaks with an assumed prefactor, and are uncertain by about 15%. The largest misses, on diamond, are each for one mechanism. RPBE has no dispersion term, so can put a state that dispersion binds, as it does a large adsorbed molecule, far too high. The methods' agreement is therefore also counted without it. A value “on a cluster” is a hybrid's on the slab, corrected to the named method on a cluster that is cut from it, and so isn't independent of that hybrid's."], "members": [{"member": "Cl* + H* → HCl(g), at the two atoms of one dimer (Ge–Cl and Ge–H)", "r²SCAN+rVV10": 2.09, "HSE06-D3(BJ)": 2.07, "rev-vdW-DF2": 1.67, "RPBE": 1.37, "ωB97M-V on a cluster": 2.13}, {"member": "H* + H* → H₂(g), at the two atoms of one dimer (Ge–H and Ge–H)", "r²SCAN+rVV10": 1.39, "HSE06-D3(BJ)": 1.39, "rev-vdW-DF2": 0.94, "RPBE": 0.82, "ωB97M-V on a cluster": 1.48}], "agreement": {"margin": 0.03, "all methods but RPBE and ωB97M-V on a cluster": {"on_each_member's_sign": {"agree": 2, "disagree": 0}, "on_each_pair's_order": {"agree": 1, "disagree": 0}}, "all methods": {"on_each_member's_sign": {"agree": 2, "disagree": 0}, "on_each_pair's_order": {"agree": 1, "disagree": 0}}, "HSE06-D3(BJ) against r²SCAN+rVV10": {"on_each_member's_sign": {"agree": 2, "disagree": 0}, "on_each_pair's_order": {"agree": 1, "disagree": 0}, "mean_difference": -0.01, "mean_absolute_difference_as_percent_of_the_mean_size": 0.6, "mean_absolute_difference_in_changes_between_members_as_percent_of_their_mean_size": 2.9}, "rev-vdW-DF2 against r²SCAN+rVV10": {"on_each_member's_sign": {"agree": 2, "disagree": 0}, "on_each_pair's_order": {"agree": 1, "disagree": 0}, "mean_difference": -0.435, "mean_absolute_difference_as_percent_of_the_mean_size": 25.0, "mean_absolute_difference_in_changes_between_members_as_percent_of_their_mean_size": 4.3}, "RPBE against r²SCAN+rVV10": {"on_each_member's_sign": {"agree": 2, "disagree": 0}, "on_each_pair's_order": {"agree": 1, "disagree": 0}, "mean_difference": -0.645, "mean_absolute_difference_as_percent_of_the_mean_size": 37.1, "mean_absolute_difference_in_changes_between_members_as_percent_of_their_mean_size": 21.4}, "ωB97M-V on a cluster against r²SCAN+rVV10": {"on_each_member's_sign": {"agree": 2, "disagree": 0}, "on_each_pair's_order": {"agree": 1, "disagree": 0}, "mean_difference": 0.065, "mean_absolute_difference_as_percent_of_the_mean_size": 3.7, "mean_absolute_difference_in_changes_between_members_as_percent_of_their_mean_size": 7.1}}}]}